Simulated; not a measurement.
{"formula": "K2(OH)Br", "space_group": "P2_1/m", "property": "refractive index and optical absorption", "method": {"name": "r²SCAN by independent particles, moved to HSE06's gap, without excitons, local fields, phonons or spin–orbit coupling", "program": "dft", "known_error": "In our tests on 54 crystals with direct gaps over 1.2 eV, it missed the refractive index measured below the gap by 3% on average, while Abbe numbers were about a quarter too high, and absorption near the edge was often only half the measured."}, "notes": ["The remaining notes are on the crystal's structure and ground state.", "The gap in r²SCAN is typically 20 to 30% too narrow, by our tests."], "values": {"refractive_index_at_long_wavelengths": 1.56, "electronic_permittivity": 2.44, "refractive_index_at_589_nm": 1.58, "birefringence_at_long_wavelengths": 0.01, "birefringence_at_589_nm": 0.009, "abbe_number": 43, "onset_of_direct_absorption_at_1_per_μm_eV": 5.3, "onset_above_band_gap_eV": 0.12, "onset_of_direct_absorption_at_10_per_μm_eV": 6.59, "direct_absorption_at_589_nm_per_μm": 0, "efficiency_of_an_ideal_solar_cell_0.5_μm_thick_by_direct_absorption_percent": 0.0}, "structure": {"cell": {"a": 6.71, "b": 4.248, "c": 8.47, "beta": 108.15}, "sites": [["K", "2e", 0.205, 0.25, 0.3818], ["K", "2e", 0.2098, 0.25, 0.966], ["O", "2e", 0.8135, 0.25, 0.8281], ["H", "2e", 0.6622, 0.25, 0.7887], ["Br", "2e", 0.6784, 0.25, 0.3]], "relaxed_in": "r²SCAN", "starting_structure": "a calculated one from the Materials Project"}, "ground_state": {"method": "r²SCAN", "program": "dft", "energy_above_hull_meV_per_atom": 3, "magnetic_order": "none"}, "notes_on_the_results": {"notes": ["Every transition is moved up by 0.88 eV, which makes the least direct gap 5.17 eV, as in HSE06. That is also its band gap.", "The transition across r²SCAN's least direct gap, at Γ, is allowed: its Kane energy 2|p|²/m is 1.14 eV, as a mean over polarisations.", "Some polarisation reaches 1 per μm at 5.19 eV, and at 6.27 eV all of them do, a spread of 1.08 eV. The first polarisation lies along b and the last nearly perpendicular to the bc plane, 90° apart.", "Up to 12 eV, the mean ε₂, smoothed, has peaks of 3.5 at 8.8 eV and 2.4 at 11.0 eV.", "The onsets share the error of HSE06's gap. In our tests on crystals other than halides to which it gave 4 to 6 eV, HSE06 missed 14 measured band gaps by 0.4 eV on average, nearly always too narrow, and 28 edges of absorption by as much, either way."]}, "run_times": {"this_property": ["HSE06 single point with band energies (10 atoms, 30 k-points, bands at 8 k-points): 17 s on 16 vCPUs (AMD EPYC).", "r²SCAN single point with independent-particle optics, 2 runs (10 atoms, 80 k-points): 17 s (1 k-point for the optics, 23 empty bands) and 2.8 min (44 empty bands) on 4 vCPUs (AMD EPYC).", "Together these used 17 vCPU-minutes."]}}